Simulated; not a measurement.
{"formula": "La5AgSe8", "space_group": "I-4", "property": "Seebeck coefficient against doping and temperature", "of": {"carriers": "electrons"}, "method": {"name": "Boltzmann equation at a constant relaxation time, on r²SCAN's bands with spin–orbit coupling and without rVV10", "program": "The DFT code and BoltzTraP2 26.3.1", "known_error": "In our only tests with gaps over 1 eV in r²SCAN, on three oxides and TiCoSb, whose gaps reach 2.2 eV, it fell short of all 14 measured coefficients, typically by a third."}, "notes": ["BoltzTraP2 interpolated the bands from 66 k-points that symmetry leaves distinct, and misses further points near the edges by about 4 meV.", "Each mass is that of one parabolic band with as many electrons and the same conductivity or Seebeck coefficient.", "The values without an axis are for grains of all orientations side by side.", "While one sign of carrier conducts, the coefficient depends on how the relaxation time changes with energy, and not on its length. The second set of values has scattering in proportion to the density of states, which in doped crystals missed measurements by more, nearly always falling short, and sometimes had the wrong sign.", "Doping only moves the Fermi level in the static crystal's bands, which is crude at 10²¹ per cm³. Phonon drag and polarons are left out, and whether the crystal can be so doped or so heated isn't calculated.", "The remaining notes are on the crystal's structure and ground state.", "r²SCAN+rVV10 puts Cu's and Ag's filled d levels too high, so such a compound's gap is typically 0.6 to 1.1 eV too narrow, and can close."], "caution": "Some of these results are doubtful; see the notes after them.", "structure": {"cell": {"a": 8.982, "c": 9.111}, "sites": [["Ag", "2a", 0, 0, 0], ["La", "2c", 0, 0.5, 0.25], ["La", "8g", 0.1303, 0.251, 0.6317], ["Se", "8g", 0.0684, 0.3176, 0.955], ["Se", "8g", 0.0777, 0.1806, 0.3138]], "relaxed_in": "r²SCAN+rVV10", "starting_structure": "a calculated one from the Materials Project"}, "values": {"net_doping_per_cm3": [1e+18, 1e+19, 1e+20, 1e+21], "seebeck_coefficient_microvolt_per_K": {"300 K": [-463, -269, -105, -47], "600 K": [-568, -371, -190, -88], "900 K": [-646, -449, -261, -123]}, "seebeck_coefficient_with_scattering_by_density_of_states_microvolt_per_K": {"300 K": [-404, -212, -55, 18], "600 K": [-494, -297, -113, 11], "900 K": [-555, -357, -166, -14]}, "seebeck_coefficient_by_axis_microvolt_per_K": {"a": {"300 K": [-463, -269, -106, -41], "600 K": [-567, -371, -189, -76], "900 K": [-640, -443, -254, -108]}, "c": {"300 K": [-463, -269, -101, -76], "600 K": [-570, -374, -195, -130], "900 K": [-670, -473, -289, -168]}}, "conductivity_over_relaxation_time_1e18_per_ohm_m_s": {"300 K": [0.034, 0.33, 2.9, 16], "600 K": [0.027, 0.26, 2.4, 14], "900 K": [0.02, 0.2, 1.9, 13]}, "conductivity_over_relaxation_time_by_axis_1e18_per_ohm_m_s": {"a": {"300 K": [0.041, 0.4, 3.5, 19], "600 K": [0.032, 0.32, 2.9, 17], "900 K": [0.024, 0.24, 2.2, 14]}, "c": {"300 K": [0.02, 0.19, 1.7, 8.9], "600 K": [0.015, 0.15, 1.4, 9.5], "900 K": [0.012, 0.12, 1.2, 9.4]}}, "undoped_seebeck_coefficient_microvolt_per_K": {"900 K": -243}, "undoped_seebeck_coefficient_with_scattering_by_density_of_states_microvolt_per_K": {"900 K": -723}, "undoped_seebeck_coefficient_by_axis_microvolt_per_K": {"a": {"900 K": -135}, "c": {"900 K": -923}}, "undoped_conductivity_over_relaxation_time_1e18_per_ohm_m_s": {"900 K": 0.0002}, "undoped_conductivity_over_relaxation_time_by_axis_1e18_per_ohm_m_s": {"a": {"900 K": 0.00026}, "c": {"900 K": 8.4e-05}}, "undoped_carriers_of_each_sign_per_cm3": {"900 K": 6300000000000000.0}, "fermi_level_above_the_conduction_band_bottom_eV": {"300 K": [-0.07, -0.01, 0.08, 0.28], "600 K": [-0.21, -0.09, 0.04, 0.26], "900 K": [-0.39, -0.21, -0.02, 0.22]}, "conductivity_mass_in_electron_masses": {"300 K": [0.84, 0.85, 0.97, 1.8], "600 K": [1.1, 1.1, 1.2, 2.0], "900 K": [1.4, 1.4, 1.5, 2.2]}, "seebeck_mass_in_electron_masses": {"300 K": [0.79, 0.79, 0.82, 1.6], "600 K": [0.89, 0.89, 0.95, 1.5], "900 K": [1.1, 1.1, 1.1, 1.6]}, "highest_power_factor_over_relaxation_time_1e10_W_per_m_K2_s": {"300 K": 3.5, "600 K": 11, "900 K": 19}, "doping_at_that_power_factor_per_cm3": {"300 K": 1e+21, "600 K": 1e+21, "900 K": 1e+21}, "seebeck_coefficient_at_that_power_factor_microvolt_per_K": {"300 K": -47, "600 K": -88, "900 K": -125}, "with_a_coefficient_of_at_least_100_microvolt_per_K": {"highest_power_factor_over_relaxation_time_1e10_W_per_m_K2_s": {"300 K": 3.4, "600 K": 10}, "doping_at_that_power_factor_per_cm3": {"300 K": 5e+19, "600 K": 6e+20}, "seebeck_coefficient_at_that_power_factor_microvolt_per_K": {"300 K": -142, "600 K": -101}}, "gap_of_these_bands_eV": 1.68}, "ground_state": {"method": "r²SCAN+rVV10", "program": "dft", "energy_above_hull_meV_per_atom": 16, "magnetic_order": "none"}, "notes_on_the_results": {"notes": ["The bands have a gap of 1.68 eV, against a gap of 1.70 eV without spin–orbit coupling. r²SCAN puts empty f bands too low and filled ones too high, so these results would be unreliable if the narrow f bands of La lay near a band edge, which this calculation doesn't tell.", "Within 0.3 eV of their bottom, the conduction bands have minima at Γ (one valley) and at Γ (one valley, 0.26 eV higher).", "The undoped values hang on the gap, and the coefficient above all on the assumption that electrons and holes have the same relaxation time. At 900 K they hold only for a perfect crystal, since a real one's defects can outnumber so few carriers. At 900 K the coefficient can be tens of μV/K off, since the sums count no state over 18 kT from the Fermi level. At 300 and 600 K the gap is too wide for the sums to give them.", "The highest power factor is sought among the dopings of 10¹⁷ to 10²¹ per cm³ that give the coefficient the carriers' own sign, and leave the Fermi level within 0.5 eV of the gap. At 300 and 600 K it is still rising at one of those limits. At 300 and 600 K its coefficient is under 100 μV/K in size, so the carriers' own conduction of heat would leave a poor thermoelectric."]}, "run_times": {"this_property": ["r²SCAN single point, 2 runs (14 atoms): 7 s (3×3×3 k-mesh) and 32 s (108 k-points) on 4 vCPUs.", "r²SCAN single point with band energies, 2 runs (14 atoms, 3×3×3 k-mesh): 9 s (bands at 8 k-points) and 24 s (bands at 45 k-points) on 4 vCPUs.", "r²SCAN+SOC single point with band energies, 3 runs (14 atoms, 3×3×3 k-mesh): from 45 s (bands at 20 k-points) to 1.9 min (bands at 79 k-points) on 16 vCPUs (Intel Xeon), summing to 3.6 min.", "BoltzTraP2, band interpolation and Boltzmann transport (14 atoms, 34 bands, 66 irreducible k-points): 6 s on 4 vCPUs (AMD EPYC).", "BoltzTraP2, band interpolation and search for valleys (14 atoms, 34 bands, 66 irreducible k-points): 3 s on 4 vCPUs (AMD EPYC).", "Together these used 64 vCPU-minutes."]}}